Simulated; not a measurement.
{"formula": "ZrW2O8", "space_group": "P2_13", "property": "the band gap in LAK, TASK, mTASK or HLE17, semilocal stand-ins for a hybrid", "method": {"name": "a meta-GGA made for gaps, starting from the crystal as relaxed in r²SCAN", "program": "VASP 6.6.1", "settings": {"functional": "mTASK"}, "run_in": "mTASK", "in_general": "Each meta-GGA is self-consistent on the ground state's structure and magnetic order, without spin–orbit coupling. Against measured gaps, our mean signed errors for s–p semiconductors and for insulators over 4.5 eV were: TASK +0.1 and −0.5 eV, mTASK +0.4 and +0.5, LAK −0.2 and −2.4, HLE17 −0.3 and −1.7, and r²SCAN −0.6 and −2.5. All were low for oxides with empty d shells, and TASK averaged −0.7 in oxides and fluorides. VASP gives the levels, and our own scripts find the band edges. Any check in GPAW calls Libxc through a wrapper of our own for LAK and HLE17, and makes some of its PAW files afresh."}, "structure": {"cell": {"a": 9.21}, "sites": [["Zr", "4a", 0.2516, 0.2516, 0.2516], ["W", "4a", 0.5914, 0.5914, 0.5914], ["W", "4a", 0.8497, 0.8497, 0.8497], ["O", "4a", 0.484, 0.484, 0.484], ["O", "4a", 0.7409, 0.7409, 0.7409], ["O", "12b", 0.036, 0.8064, 0.8166], ["O", "12b", 0.0442, 0.3036, 0.188]], "relaxed_in": "r²SCAN", "starting_structure": "a measured one from the Crystallography Open Database"}, "values": {"band_gap_in_mTASK_in_eV": 5.0, "excess_of_the_least_direct_gap_over_the_band_gap_in_mTASK_in_eV": 0.07}, "notes_on_the_results": {"notes": ["Band gap in mTASK, by VASP, on the structure that r²SCAN gave: 5.00 eV, indirect, from R to a point near k = (0.43, 0, 0). The least direct gap is 5.06 eV, at a point near k = (0.43, 0, 0). Here k is in the reciprocal axes of the conventional cell.", "Band gap in r²SCAN itself, by our DFT code in the ground state: 4.16 eV, indirect, from R to a point near k = (0.43, 0, 0)."]}, "run_times": {"this_calculation": ["VASP, mTASK ground state and band-edge search (44 atoms, 3×3×3 k-mesh): 52 min on 16 vCPUs (AMD EPYC)."]}}